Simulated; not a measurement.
{"formula": "CrCoGe", "space_group": "Pnma", "property": "relaxed structure and formation energy", "method": {"name": "r²SCAN", "program": "dft", "known_error": "On alloys and other crystals with few anions or none in our tests, it missed measured formation enthalpies by 0.05 eV per atom and volumes by 1.5% on average. Its competing phases and elements may have used any of our builds. Put on one zero, their energies agreed within 0.13 meV per atom in nine of ten, but about one magnetic run in fifty ended in another state."}, "notes": ["A learned potential took the relaxation's first steps, and DFT finished it. No distortion of lower symmetry was looked for, except any that an order of spins or orbitals brings, so the crystal may be unstable against one.", "The hull is built from a list of measured and predicted phases of these elements, in the same method. Most of those were relaxed by a learned potential and then loosely by DFT, which in a few left the potential's cell as it was.", "In our tests the cohesive energies of 22 transition metals missed by 0.4 eV per atom on average, and a compound carries its elements' errors in proportion.", "r²SCAN puts the magnetic metals Cr, Fe and Co too low in energy beside many of their compounds, so one that has been made can seem unstable, most of all where that element is among its competing phases. In our tests, the formation energies of CoSb, Co₂P, Zr₂Co, HfCo₂, FeGe, FeSi and Cr₃Si lay about 0.1 to 0.2 eV per atom above measured ones, but those of Pt's alloys with Cr or Fe (CrPt₃, FePt, FePt₃ and Fe₃Pt) lay about as far below.", "r²SCAN can choose the wrong magnetic order, or give one to a crystal that really has none."], "caution": "Some of these results are doubtful; see the notes after them.", "values": {"formation_energy_eV_per_atom": -0.125, "energy_above_hull_meV_per_atom": 0, "cohesive_energy_eV_per_atom": 4.16, "band_gap_eV": 0.14, "gap_is_direct": false, "least_direct_gap_eV": 0.16, "density_g_per_cm3": 7.79, "volume_Å3_per_atom": 13.05, "magnetic_order": "antiferromagnetic", "kind_of_order_is_decided_in_this_method": true, "net_moment_μB_per_formula_unit": 0.0, "dimensions_of_bonding": 3, "is_polar": false, "nearest_neighbours_Å": {"Co–Ge": 2.32, "Cr–Ge": 2.6}, "neighbours": {"Cr": "5 Ge (3 at 2.60 and 2 at 2.63 Å), 6 Co at 2.68 to 2.89 Å and 2 Cr at 3.12 Å", "Co": "4 Ge at 2.32 Å, 6 Cr at 2.68 to 2.89 Å and 2 Co at 2.72 Å [distorted cuboctahedron]", "Ge": "4 Co at 2.32 Å and 5 Cr (3 at 2.60 and 2 at 2.63 Å)"}, "shortest_distances_of_other_pairs_Å": {"Ge–Ge": 3.48}, "lowest_mixture_of_other_formulas": [{"formula": "CoGe", "space_group": "Pnma", "share_of_atoms": 0.667, "formation_energy_eV_per_atom": -0.104, "structure_is_by_analogy": true}, {"formula": "Cr", "share_of_atoms": 0.333}], "energy_above_that_mixture_meV_per_atom": -55}, "measured": ["Measured on CrCoGe (P63/mmc): volume 12.43 Å³/atom (300 K, diffraction)."], "structure": {"cell": {"a": 5.996, "b": 3.782, "c": 6.903}, "sites": [["Cr", "4c", 0.02, 0.25, 0.188], ["Co", "4c", 0.1476, 0.25, 0.5596], ["Ge", "4c", 0.2676, 0.25, 0.8784]], "relaxed_in": "r²SCAN", "before_relaxation": {"source": "a calculated one from the Open Quantum Materials Database", "space_group": "Pnma", "cell": {"a": 5.712, "b": 3.844, "c": 7.059}, "sites": [["Cr", "4c", 0.0269, 0.25, 0.2014], ["Co", "4c", 0.1632, 0.25, 0.5592], ["Ge", "4c", 0.2547, 0.25, 0.8843]]}}, "notes_on_the_results": {"notes": ["The formation energy is relative to antiferromagnetic bcc Cr, ferromagnetic fcc Co (lower in r²SCAN than its usual form) and diamond Ge.", "Another structure of this formula, a measured one (COD 8101260) in space group P6_3/mmc, lies 41 meV per atom above the crystal.", "The relaxed crystal is itself among the listed phases, one built by analogy.", "The band gap is indirect, from the zone-boundary point k = (0.5, 0, 0) to Γ. The least direct gap lies at the zone-boundary point k = (0.5, 0, 0). Here k is in the reciprocal axes of the conventional cell.", "Calculated moments can open a gap as narrow as this crystal's in one that is really a metal, as r²SCAN's do in TaSe₂, though a real gap may also be wider."]}, "run_times": {"relaxation_and_ground_state": ["The learned potential PET-OMat, first guess at the structure, which DFT may not use (12 atoms): 9 s on 4 vCPUs (AMD EPYC).", "r²SCAN single point, 10 runs (12 atoms): from 10 s (224 k-points, light settings) to 95 s (240 k-points, spin-polarised) on 4 vCPUs (Intel Xeon), summing to 6.5 min.", "r²SCAN single point, 11 runs (spin-polarised): from 14 s (24 atoms, 120 k-points, light settings) to 45 s (24 atoms, 5×5×5 k-mesh, light settings) on 16 vCPUs (Intel Xeon), summing to 4.8 min.", "r²SCAN relaxation, 3 runs (spin-polarised): from 34 s (12 atoms, 120 k-points, 7 steps) to 69 s (24 atoms, 120 k-points, 7 steps) on 16 vCPUs (Intel Xeon), summing to 2.4 min.", "r²SCAN single point with band energies, 2 runs (12 atoms, 240 k-points, spin-polarised): 22 s (bands at 8 k-points) and 46 s (bands at 161 k-points) on 16 vCPUs (Intel Xeon).", "Together these used 2.7 vCPU-hours."]}}